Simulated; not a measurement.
{"formula": "Na2SO4", "space_group": "Fddd", "property": "the electronic and static permittivities, Born charges and optical vibrations at Γ", "method": {"name": "the dielectric response, starting from the crystal as relaxed in BLYP", "program": "our DFT code", "run_in": "BLYP", "as_run": ["Our DFT code calculated the response to a field and the vibrations at Γ by perturbation theory in BLYP, for the relaxed crystal."], "by_quantity": ["birefringence: BLYP, of the electrons alone, at long wavelengths; in size", "refractive index: BLYP, of the electrons alone, at long wavelengths"], "in_general": "Perturbation theory gives the electronic permittivity and, except in most magnets, the Born charges. Where it can't take the ground state's functional, another stands in. Harmonic vibrations give the ions' part. Against measurements, r²SCAN's electronic permittivity was typically 5% off (HSE06's 2%), at worst 31% high or 66% low, and the top frequency 3%. Across 120 crystals, r²SCAN's static permittivity was typically 4% off below 20, and 21% above. Our DFT code gives the electrons' response and force constants. A repeat uses VASP. Our own scripts take slopes where runs give only forces or Berry phases, impose symmetry and sum rules, find the modes, and apply Gonze and Lee's formulas."}, "notes": ["Our DFT code calculated the response to a field and the vibrations at Γ by perturbation theory in BLYP, for the relaxed crystal."], "values": {"electronic_permittivity": 2.22, "static_permittivity": 6.4, "refractive_index": 1.489, "birefringence": 0.015, "lowest_optical_vibration_at_Γ_in_cm⁻¹": 76, "highest_vibration_at_Γ_without_the_longitudinal_shift_in_cm⁻¹": 1062, "highest_vibration_at_Γ_with_the_longitudinal_shift_in_cm⁻¹": 1112}, "structure": {"origin_choice": 2, "cell": {"a": 5.975, "b": 10.085, "c": 12.533}, "sites": [["Na", "16f", 0.125, 0.4394, 0.125], ["S", "8a", 0.125, 0.125, 0.125], ["O", "32h", 0.0207, 0.2869, 0.4427]], "relaxed_in": "BLYP", "starting_structure": "a measured one from the Crystallography Open Database"}, "notes_on_the_results": {"notes": ["Electronic permittivity ε∞, with the ions held: 2.20 along a, 2.24 along b and 2.21 along c, with a mean of 2.22. Well below the gap and above the vibrations, the mean gives a refractive index of 1.489, and the birefringence is 0.015.", "Born charges in e, as means over directions: Na +1.12, S +3.11, O −1.34 (principal values −2.09, −1.01 and −0.92).", "Static permittivity, with the ions free and the cell held: 6.71 along a, 7.82 along b and 4.53 along c, with a mean of 6.35. Of the 4.14 that the ions add to the mean, 1.34 comes from the vibration at 136 cm⁻¹ (kinetic energy 52% Na and 42% O), 1.22 from that at 149 cm⁻¹ (60% Na and 32% O) and 0.42 from that at 229 cm⁻¹ (73% Na and 22% O). The polar vibrations' mean frequency, weighted by what each adds and taken over inverse squares, is 161 cm⁻¹.", "Optical vibrations at Γ, without the longitudinal shift, run from 76 to 1062 cm⁻¹, and number 39. The lowest one's kinetic energy is 60% O and 39% Na, and the highest one's 54% O and 46% S. With the field that a long polar wave brings, the highest frequency in any direction is 1112 cm⁻¹."]}, "run_times": {"this_calculation": ["Our DFT code, BLYP DFPT Γ-point phonons, permittivity and Born charges with their ground state (14 atoms, 63 k-points): 59 s on 16 vCPUs (Intel Xeon)."]}}